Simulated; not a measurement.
{"formula": "CeAl2", "space_group": "Fd-3m", "property": "the elastic constants, and the bulk, shear and Young's moduli", "method": {"name": "small strains, starting from the crystal as relaxed in optB88-vdW", "program": "VASP 6.6.1", "run_in": "optB88-vdW", "as_run": ["VASP strained the relaxed crystal, in optB88-vdW."], "in_general": "The cell is strained slightly along each independent direction, its atoms are relaxed, and the elastic constants are read from the stresses, in the ground state's own method and magnetic order. The moduli are Hill's means for a dense polycrystal at 0 K. They say how a perfect crystal gives at first, and nothing of when it yields or breaks. Our DFT code, VASP or ABINIT gives the forces and stresses, and our own scripts fit the constants to them. Outside our DFT code they also relax the atoms, and they correct VASP's stress for its cutoff."}, "notes": ["VASP strained the relaxed crystal, in optB88-vdW."], "structure": {"origin_choice": 2, "cell": {"a": 7.972}, "sites": [["Ce", "8a", 0.125, 0.125, 0.125], ["Al", "16d", 0.5, 0.5, 0.5]], "relaxed_in": "optB88-vdW", "starting_structure": "a measured one from the Crystallography Open Database"}, "values": {"bulk_modulus_in_GPa": 70, "shear_modulus_in_GPa": 44, "Young's_modulus_in_GPa": 109}, "notes_on_the_results": {"notes": ["Elastic constants in GPa (atoms relaxed under strains of about 2%): C₁₁ = 143, C₁₂ = 33.4, C₄₄ = 38.2.", "A polycrystal, by Hill's mean: bulk modulus 69.9 GPa, shear modulus 44.1 GPa, Young's modulus 109 GPa, Poisson's ratio 0.24."]}, "run_times": {"this_calculation": ["The learned potential PET-OMat, finite-difference Hessian to precondition DFT's relaxation, 3 runs (6 atoms): 1 to 10 s each on 4 vCPUs (AMD EPYC), summing to 20 s.", "VASP, optB88-vdW relaxation in a fixed cell for the elastic constants, 3 runs (6 atoms, 12×12×12 k-mesh, spin-polarised): from 1.9 min (1 step) to 55 min (3 steps) on 16 vCPUs, summing to 68 min.", "Together these used 18 vCPU-hours."]}}